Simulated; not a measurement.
{"title": "A matched pair for the selective deposition of Mo: MoO₂(acac)₂, with no inhibitor, on Cu(111) and on Si₃N₄", "precursor": "MoO₂(acac)₂ [bis(acetylacetonato)dioxomolybdenum]", "co-reactant": "H₂ [hydrogen]", "series": ["Selective deposition: MoO₂(acac)₂ [bis(acetylacetonato)dioxomolybdenum], with no inhibitor, on two surfaces. The first is each member in turn, and the second is amorphous Si₃N₄ with 4.3 NH₂ and 4.3 NH per nm²", "Selective deposition: each precursor, with no inhibitor, on two surfaces. The first is bare Cu(111), and the second is amorphous Si₃N₄ with 4.3 NH₂ and 4.3 NH per nm²"], "method": "Plane-wave PAW DFT, on periodic slabs. Learned potentials quenched any glass and proposed the poses and paths, and r²SCAN+rVV10 refined the lowest, so it gives the structures, bond lengths and charges. The other functionals' energies are single points on those structures, with hybrids only where the slab has a gap. A lower pose or path may exist, and only a few sorts of first reaction were searched.", "known_errors": "Such calculations failed our test of whether they predict a measured selectivity. A kinetic rule, which we fixed beforehand, turned their energies into a call of growth on one surface, on the other, or with no selectivity. It was right for 22 of 50 published cases (44%), where always saying “no selectivity” is right for 25. Of the 25 selective cases it got 6 and had 3 backwards, and it called 9 of the other 25 selective. Where all the functionals agreed it was right for 19 of 38. On 24 further cases it got 11, as does that same guess. This tests the slabs, the energies and that rule together, and says nothing of any one energy's accuracy. The simpler comparisons of rates that are given here weren't tested themselves, and neither they nor the methods' agreement should be read as a forecast of whether or where a film grows. Each surface is one small, ideal patch, which is taken to stay as it is. A rate is that of the most reactive site that was found, however scarce, so a face with few such sites can seem as reactive as one with many. Steps, grain boundaries, dirt, later reactions, the precursor's decomposition in the gas and the growth of nuclei are left out, so a ratio of first steps' rates isn't a film's selectivity. This method's transition states missed our check against measurements: r²SCAN+rVV10 put 18 of 19, mostly of small molecules on silicon and metals, lower against the gas than experiments do, and was off by 0.38 eV on average (76% of their mean size, or 3.7 decades in a rate at 250 °C), and rev-vdW-DF2 by 0.30 eV (59%). A second check judged r²SCAN+rVV10's mean errors by pass marks that we fixed beforehand. Its measurements are mostly of small molecules, and its desorptions mostly of weakly bound ones, near 200 K. The 55 free-energy barriers to desorption from metals were 22% off, mostly too high, which passes, but is no better than guessing one value for all (rev-vdW-DF2 was 30% off, mostly too low, and misses). Without Au and Ag r²SCAN+rVV10's error is 32%, which would miss. The 31 on bare oxides and graphite were 18% off, which passes (rev-vdW-DF2 was 29% off, and misses). The 20 prefactors of desorption were 1.5 decades off, mostly too high, which only just passes, but is no better than guessing one value for all. The 16 free-energy barriers to a first reaction on metals were 26% off, mostly too low, which misses (rev-vdW-DF2 was 26% off, mostly too low, and misses). The 14 free-energy barriers to a layer's decomposition on metals were 51% off, mostly too high, which misses, and is no better than guessing one value for all (rev-vdW-DF2 was 50% off, and misses). The worst was four times too high, in a perfect layer that left its fragments no free site, and 3 more layers gave no value. The 10 chances that a precursor reacts at a collision were 4.2 decades off, too high in 8, which misses, and is no better than guessing one value for all (rev-vdW-DF2 was 4.0 decades off, too high in 8, and misses). About half of those references are our estimates from the dose that saturates a face, whereas the calculation is for its best site. The 12 chances that H₂ or CH₄ reacts at a collision with a metal were 1.6 decades off, too high in 12, which passes (rev-vdW-DF2 was 1.0 decades off, too high in 10, and passes). The 43 full layers' densities were 27% off, which misses. On metals the outcome was right for 42 of 43 molecules that react on heating, and 18 of 27 that leave whole, which misses. Another 5 of its slowest cases hadn't ended. No rate was checked for a precursor of Mo, Ru or Hf, on a native oxide, or for any precursor on a layer. The Si₃N₄ slab isn't in its lowest form. The values here count from the slab as it was prepared, unless they say otherwise.", "definitions": "Energies are electronic ones, in eV, with no zero-point term. A binding energy, a top and a reaction energy count from the surface and the molecule apart, and are negative where they lie lower. A reaction's top is its highest saddle, or what stands in for one, and its products may lie higher still. Its barrier is that top above the whole molecule's bound state, as it's given. No barrier was searched between that state and the gas or a path's start, so the desorption barrier is taken as the binding's size. A reaction's values are those of the site where its path was followed, and its product may lie lower at another. A table of the fastest reaction's rates takes each method's own fastest at each temperature. A star marks what is bound to the surface, and ·H a molecule or ligand that has taken up a hydrogen.", "rates": {"about": "Rates are by transition-state theory, from each named method's energies on r²SCAN+rVV10's structures, with a value for each temperature. The spread is the range of the methods' logarithms. rev-vdW-DF2 and optB88-vdW are close kin, so their agreement shows little. Gases are ideal, with their translation, rigid rotation, symmetry number and spin. Calculated vibrations are r²SCAN+rVV10's harmonic ones, of the whole molecule and of the surface's light atoms that it engages. A small imaginary one counts as real, and any under 50 cm⁻¹ is raised to that. Estimated vibrations come from a rule of ours, which turns a gas's rigid motions into soft vibrations and is fitted to calculated ones, so their prefactors are only typical ones. On 919 calculated states, most of them outside that fit, it misses the free energy's thermal part by 12% on average (about 13-fold in a rate at 280 °C), and by far more with bulky ligands, so it's shifted to match a like calculated state where there is one. Where H₂ meets a precursor's fragment, the estimate for a top or an added product is instead the median of the like calculated ones, which misses those by 7% on average. Every site is taken to cover 0.2 nm², to match the calculated one, to ignore its neighbours and to trap each molecule that strikes it while it's empty. Desorption follows from that by detailed balance. “At once” marks a constant over kT/h, about 10¹³ s⁻¹, where this theory fails and no spread is given. A reaction's rate is how fast an unreacted site is converted for good, if that were its only reaction. A product can fall back until its by-product leaves, or until a further step uses it up, which is assumed to take a second. Only the time that a site spends unreacted is counted, so a rate can exceed that step's. An H atom that splits off an arriving molecule on a metal is assumed not to return. The rate includes the wait for a molecule, so it can't exceed the collisions, and methods that all reach that limit may still differ on the barrier. Tunnelling, other conformers and a weakly bound molecule's free gliding are left out, so the spread isn't the whole error. These are single steps on an ideal face, and not rates of growth.", "celsius": [150, 250, 350], "pressures_Pa": {"precursor": 10, "co-reactant": 100}}, "surfaces": {"Cu(111)": {"is": "bare Cu(111)", "work_function_eV": {"r²SCAN+rVV10": 4.94}}, "Si₃N₄": {"is": "amorphous Si₃N₄ with 4.3 NH₂ and 4.3 NH per nm²", "note": "This is one patch of 1.2 nm² of one glass, whose sites differ from each other and from other patches'. Its top has tetrahedra that share an edge, which may be unusually reactive.", "slab's_band_edges_from_the_vacuum_eV": {"r²SCAN+rVV10": {"highest_filled": -4.53, "lowest_empty": -0.76}, "HSE06-D3(BJ)": {"highest_filled": -5.15, "lowest_empty": -0.75}}}}, "precursor_on_the_clean_surfaces": {"Cu(111)": {"cell": "1.48 nm², 108 atoms before the gas, 3×3 k-points and 540 eV", "whole_molecule": {"held_by": "4 bonds between its O and the face's Cu", "shortest_distances_Å": {"its O to the face's Cu": 1.98}, "its_most_stretched_bond": "Mo–O, by 14%", "bader_charge_of_the_bound_molecule_e": -0.75, "binding_energy_eV": {"r²SCAN+rVV10": -2.19, "rev-vdW-DF2": -1.37, "optB88-vdW": -1.62, "spread": "0.82 eV (37%)"}, "vibrations": "calculated", "desorption": {"log10_prefactor_per_second_at_250_C": 19.2, "log10_rate_constant_per_second": {"r²SCAN+rVV10": [-6.3, -1.4, 1.9], "rev-vdW-DF2": [3.5, 6.5, 8.5], "optB88-vdW": [0.6, 4.2, 6.6], "spread": [9.8, 7.9, 6.6]}}}, "fastest_reaction_by_r²SCAN+rVV10_at_250_C": {"equation": "MoO₂(acac)₂ → C₁₀H₁₃MoO₆* + H*, by C–H scission", "doubts": ["Some of these results are doubtful; see the notes after them."], "sort": "scission of one of its C–H bonds", "lengths_at_its_top_Å": {"C–H, parting": 1.61}, "bader_charge_of_the_gas's_atoms_at_its_end_e": -1.38, "barrier_eV": {"r²SCAN+rVV10": 0.91, "rev-vdW-DF2": 0.93, "optB88-vdW": 1.06, "spread": "0.15 eV (16%)"}, "top_eV": {"r²SCAN+rVV10": -1.29, "rev-vdW-DF2": -0.44, "optB88-vdW": -0.55, "spread": "0.85 eV (66%)"}, "reaction_energy_eV": {"r²SCAN+rVV10": -2.18, "rev-vdW-DF2": -1.12, "optB88-vdW": -1.27, "spread": "1.06 eV (49%)"}, "vibrations": "calculated and estimated", "log10_prefactor_per_second_at_250_C": 11.5, "notes_on_the_results": {"doubts": ["A constrained structure stands in for its transition state, so its rate is rough. By r²SCAN+rVV10 at 250 °C its H could return within a second, so its rate holds only if that H is carried off."]}}, "log10_rate_of_the_fastest_reaction_per_site_per_second": {"r²SCAN+rVV10": [2.2, 3.7, 4.0], "rev-vdW-DF2": [1.8, 1.3, 0.5], "optB88-vdW": [0.4, 2.1, 1.4], "spread": [1.8, 2.4, 3.5]}, "other_reactions": [{"equation": "MoO₂(acac)₂ → MoO₂(acac)* + acac*", "doubts": ["Some of these results are doubtful; see the notes after them."], "r²SCAN+rVV10": {"top_eV": -0.82, "reaction_energy_eV": -1.71}, "notes_on_the_results": {"doubts": ["At 250 °C its product mostly falls back.", "One of its bonds parts where no saddle was located, so its saddle is that of another stage.", "Its saddle is very loose, or another motion's.", "On its path the molecule comes near its periodic image, so the values include that contact.", "Its reaction energy is that of a lower form of the product, to which no way was calculated."]}}, {"equation": "MoO₂(acac)₂ → MoO(acac)₂* + O*", "r²SCAN+rVV10": {"top_eV": -0.72, "reaction_energy_eV": -1.21}, "notes_on_the_results": {"doubts": ["At 250 °C its product mostly falls back."]}}]}, "Si₃N₄": {"cell": "2.33 nm², 210 atoms before the gas, 1×1 k-points and 540 eV", "doubts": ["Some of these results are doubtful; see the notes after them."], "whole_molecule": {"held_by": "1 hydrogen bond between its O and the face's H", "shortest_distances_Å": {"its O to the face's H": 2.16}, "bader_charge_of_the_bound_molecule_e": -0.04, "binding_energy_eV": {"r²SCAN+rVV10": -1.21, "rev-vdW-DF2": -1.01, "optB88-vdW": -1.36, "HSE06-D3(BJ)": -1.36, "spread": "0.35 eV (29%)"}, "vibrations": "calculated", "desorption": {"log10_prefactor_per_second_at_250_C": 19.5, "log10_rate_constant_per_second": {"r²SCAN+rVV10": [6.3, 8.9, 10.6], "rev-vdW-DF2": [8.6, 10.7, 12.1], "optB88-vdW": [4.5, 7.4, 9.3], "HSE06-D3(BJ)": [4.5, 7.4, 9.3], "spread": [4.1, 3.3, 2.8]}}}, "fastest_reaction_by_r²SCAN+rVV10_at_250_C": {"equation": "N–H* + MoO₂(acac)₂ → N–MoO₂(acac)* + Hacac", "doubts": ["Some of these results are doubtful; see the notes after them."], "sort": "exchange of its acac with the face's N–H", "lengths_at_its_top_Å": {"N–H, parting": 1.5, "H–O, forming": 1.1, "Mo–N, forming": 2.06}, "barrier_eV": {"r²SCAN+rVV10": 0.72, "rev-vdW-DF2": 0.68, "optB88-vdW": 0.71, "HSE06-D3(BJ)": 0.66, "spread": "0.06 eV (8%)"}, "top_eV": {"r²SCAN+rVV10": -0.49, "rev-vdW-DF2": -0.33, "optB88-vdW": -0.65, "HSE06-D3(BJ)": -0.7, "ωB97M-V": -0.49, "spread": "0.37 eV (76%)"}, "reaction_energy_with_the_by_product_in_the_gas_eV": {"r²SCAN+rVV10": -0.03, "rev-vdW-DF2": -0.05, "optB88-vdW": -0.16, "HSE06-D3(BJ)": -0.38, "ωB97M-V": -0.02, "spread": "0.36 eV"}, "the_same_with_the_product_settled_to_a_lower_form_which_the_rates_do_not_use_eV": {"r²SCAN+rVV10": -0.21, "rev-vdW-DF2": -0.21, "optB88-vdW": -0.33, "HSE06-D3(BJ)": -0.59, "ωB97M-V": -0.25, "spread": "0.38 eV (181%)"}, "desorption_barrier_of_the_by_product_eV": {"r²SCAN+rVV10": 0.81, "rev-vdW-DF2": 0.62, "optB88-vdW": 0.84, "HSE06-D3(BJ)": 0.69, "ωB97M-V": 0.86, "spread": "0.24 eV (30%)"}, "vibrations": "calculated", "log10_prefactor_per_second_at_250_C": 12.6, "notes_on_the_results": {"doubts": ["Another proposed path, which might be lower, came to nothing in DFT."]}}, "log10_rate_of_the_fastest_reaction_per_site_per_second": {"r²SCAN+rVV10": [3.0, 1.9, 1.1], "rev-vdW-DF2": [1.2, 0.4, -0.2], "optB88-vdW": [4.0, 3.3, 2.4], "HSE06-D3(BJ)": [4.1, 3.7, 2.8], "spread": [2.9, 3.3, 3.0]}, "other_reactions": [{"equation": "N–H* + MoO₂(acac)₂ → N–MoO(OH)(acac)₂*", "doubts": ["Some of these results are doubtful; see the notes after them."], "r²SCAN+rVV10": {"top_eV": -0.32, "reaction_energy_eV": -0.7}, "notes_on_the_results": {"doubts": ["At 250 °C its product mostly falls back.", "Its reaction energy is that of a lower form of the product, to which no way was calculated."]}}], "notes_on_the_results": {"doubts": ["D3's coefficients for Mo switch near these structures, by a step of about 0.13 eV for each such atom, so HSE06-D3(BJ)'s values are less sure."]}}}, "co_reactant_on_the_clean_surface": {"Cu(111)": {"cell": "0.88 nm², 64 atoms before the gas, 4×4 k-points and 510 eV", "whole_molecule": {"held_by": "no bond or hydrogen bond, going by distances", "shortest_distances_Å": {"its H to the face's Cu": 2.99}, "bader_charge_of_the_bound_molecule_e": -0.01, "binding_energy_eV": {"r²SCAN+rVV10": -0.04, "rev-vdW-DF2": -0.04, "optB88-vdW": -0.06, "spread": "0.02 eV"}, "vibrations": "calculated", "desorption": {"log10_prefactor_per_second_at_250_C": 11.4, "log10_rate_constant_per_second": {"r²SCAN+rVV10": [11.9, 11.8, 11.7], "rev-vdW-DF2": [12.0, 11.9, 11.8], "optB88-vdW": [11.8, 11.7, 11.6], "spread": [0.2, 0.2, 0.2]}}}, "fastest_reaction_by_r²SCAN+rVV10_at_250_C": {"equation": "H₂ → H* + H*", "doubts": ["Some of these results are doubtful; see the notes after them."], "sort": "scission of its H–H bond", "lengths_at_its_top_Å": {"H–H, parting": 0.91}, "bader_charge_of_the_gas's_atoms_at_its_end_e": -0.6, "barrier_eV": {"r²SCAN+rVV10": 0.37, "rev-vdW-DF2": 0.57, "optB88-vdW": 0.68, "spread": "0.31 eV (84%)"}, "top_eV": {"r²SCAN+rVV10": 0.33, "rev-vdW-DF2": 0.53, "optB88-vdW": 0.62, "spread": "0.29 eV (88%)"}, "reaction_energy_eV": {"r²SCAN+rVV10": -0.73, "rev-vdW-DF2": -0.38, "optB88-vdW": -0.28, "spread": "0.45 eV (62%)"}, "vibrations": "calculated", "log10_prefactor_per_second_at_250_C": 9.6, "notes_on_the_results": {"doubts": ["By r²SCAN+rVV10 at 250 °C its H could return within a second, so its rate holds only if that H is carried off.", "Its reaction energy is that of a lower form of the product, to which no way was calculated."]}}, "log10_rate_of_the_fastest_reaction_per_site_per_second": {"r²SCAN+rVV10": [0.7, 1.4, 1.8], "rev-vdW-DF2": [-1.7, -0.6, 0.2], "optB88-vdW": [-2.8, -1.5, -0.6], "spread": [3.5, 2.9, 2.4]}}}, "co_reactant_on_what_the_precursor_leaves_at_250_C": {"Si₃N₄": {"the_fragment": "It's the product of N–H* + MoO₂(acac)₂ → N–MoO₂(acac)* + Hacac. The fragment is taken as given. By r²SCAN+rVV10 at 250 °C and 10 Pa it forms at 10^1.9 s⁻¹ for each site. That first reaction has doubts of its own. An atom that is called the face's may be the fragment's.", "cell": "2.33 nm², 226 atoms before the gas, 1×1 k-points and 540 eV", "whole_molecule": {"held_by": "no bond or hydrogen bond, going by distances", "shortest_distances_Å": {"its H to the face's N": 2.73}, "bader_charge_of_the_bound_molecule_e": -0.01, "binding_energy_eV": {"r²SCAN+rVV10": -0.07, "rev-vdW-DF2": -0.06, "optB88-vdW": -0.09, "HSE06-D3(BJ)": -0.08, "ωB97M-V": -0.08, "spread": "0.03 eV"}, "vibrations": "calculated", "desorption": {"log10_rate_constant_per_second": {"r²SCAN+rVV10": ["at once", "at once", "at once"], "rev-vdW-DF2": ["at once", "at once", "at once"], "optB88-vdW": ["at once", "at once", "at once"], "HSE06-D3(BJ)": ["at once", "at once", "at once"], "ωB97M-V": ["at once", "at once", "at once"]}}}, "fastest_reaction_by_r²SCAN+rVV10_at_250_C": {"equation": "MoO₂(acac)* + H₂ → MoHO₂* + Hacac", "sort": "transfer of its hydrogen to the fragment's acac", "lengths_at_its_top_Å": {"H–H, parting": 0.94, "H–O, forming": 1.29, "Mo–H, forming": 1.92}, "barrier_eV": {"r²SCAN+rVV10": 1.35, "rev-vdW-DF2": 1.3, "optB88-vdW": 1.36, "HSE06-D3(BJ)": 1.35, "ωB97M-V": 1.52, "spread": "0.22 eV (16%)"}, "top_eV": {"r²SCAN+rVV10": 1.28, "rev-vdW-DF2": 1.24, "optB88-vdW": 1.28, "HSE06-D3(BJ)": 1.27, "ωB97M-V": 1.44, "spread": "0.20 eV (16%)"}, "reaction_energy_with_the_by_product_in_the_gas_eV": {"r²SCAN+rVV10": 1.28, "rev-vdW-DF2": 1.13, "optB88-vdW": 1.38, "HSE06-D3(BJ)": 1.12, "ωB97M-V": 1.2, "spread": "0.26 eV (20%)"}, "desorption_barrier_of_the_by_product_eV": {"r²SCAN+rVV10": 0.21, "rev-vdW-DF2": 0.07, "optB88-vdW": 0.29, "HSE06-D3(BJ)": 0.15, "ωB97M-V": 0.17, "spread": "0.22 eV (105%)"}, "vibrations": "calculated", "log10_prefactor_per_second_at_250_C": 10.8}, "log10_rate_of_the_fastest_reaction_per_site_per_second": {"r²SCAN+rVV10": [-12.2, -9.2, -7.2], "rev-vdW-DF2": [-11.8, -8.9, -6.9], "optB88-vdW": [-12.2, -9.2, -7.2], "HSE06-D3(BJ)": [-12.1, -9.1, -7.1], "ωB97M-V": [-14.2, -10.8, -8.5], "spread": [2.4, 1.9, 1.6]}, "other_reactions": [{"equation": "MoO₂(acac)* + H₂ → MoHO(OH)(acac)*", "r²SCAN+rVV10": {"top_eV": 1.42, "reaction_energy_eV": 0.31}, "notes_on_the_results": {"doubts": ["At 250 °C its product mostly falls back."]}}]}}, "comparison": {"about": "These are calculated steps on ideal slabs, and no forecast of whether or where a film grows, even where the methods agree. A rule that we built on such steps called 22 of 50 published cases of selective deposition rightly (44%), where always saying “no selectivity” gets 25. What follows comes from the same states as the rates above. The precursor's uptake is how often an empty site gains it for at least a second. Where the bound molecule stays that long, every collision is assumed to count, less any that a calculated saddle before that state turns back. Otherwise it's the collisions times the chance of its likeliest reaction that leaves its central atom there. It has a range where a product can fall back or carry that atom off, or where the whole molecule, if it ignored its neighbours, would fill most sites but leaves within a second, as the further step that uses that state up takes a second or no time. Where r²SCAN+rVV10 has a by-product leave within that second, its calculated exit is the further step, and gives no range.", "log10_of_the_precursor's_uptake_on_Cu(111)_over_that_on_Si₃N₄": {"r²SCAN+rVV10": [1.2, 2.2, 3.0], "rev-vdW-DF2": ["1.4 to 3.0", 0.9, 0.7], "optB88-vdW": [-0.3, -0.9, -0.9], "spread": [3.3, 3.1, 3.9]}, "at_250_C": "By r²SCAN+rVV10, on Cu(111) the precursor binds by 2.2 eV and stays, and is assumed to be taken up at every collision, which is an upper limit, as any barrier on its way in is left out. On Si₃N₄ the precursor is taken up by reacting (N–H* + MoO₂(acac)₂ → N–MoO₂(acac)* + Hacac), at about 10^2 s⁻¹. On Si₃N₄ that reaction may have an easier way than the one that is given, so the rate may be too low. Its calculated uptake is at least tenfold faster on Cu(111) by r²SCAN+rVV10, but within tenfold on the two by rev-vdW-DF2 and optB88-vdW. It's over 1 s⁻¹ on both by all 3 methods."}, "run_times": {"about": "Measured hours of all the calculations that this pair draws on, most of which other records share. A card is a GPU.", "programs": ["dft", "dft", "PET-MAD-S 1.6.0", "dft-python", "simple-dftd3 1.7"], "r²SCAN+rVV10": {"core_hours": 4878.86}, "rev-vdW-DF2": {"core_hours": 145.55}, "optB88-vdW": {"core_hours": 210.76}, "HSE06-D3(BJ)": {"core_hours": 60.22, "card_hours": 0.01}, "ωB97M-V": {"core_hours": 353.61, "card_hours": 0.01}, "searches, and other runs": {"core_hours": 580.17, "card_hours": 0.26}}}